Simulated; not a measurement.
{"formula": "MnCr2MoO8", "space_group": "Cmmm", "property": "magnetic moments under pressure", "method": {"name": "r²SCAN+U (U = 1.7 eV on Mn, 1 eV on Cr and 2.7 eV on Mo), from cells of slightly less and more volume with the shape and atoms relaxed, at 0 K", "program": "dft", "known_error": "In our tests of r²SCAN on three strongly magnetic metals, the net moment's fall with pressure was within 12% of the measured one in two of them, but three times too small in YFe₂, and in 29 crystals whose d ln m/d ln V was 1 or more, another meta-GGA found no magnetic order in half, and typically differed by a factor of two in the rest."}, "notes": ["The remaining notes are on the crystal's structure and ground state.", "r²SCAN+U can choose the wrong magnetic order, or give one to a crystal that really has none."], "caution": "The crystal's structure or ground state is in some doubt; see the notes after the results.", "values": {"log_moment_slope_with_log_volume": 0.65, "hydrostatic_bulk_modulus_GPa": 229}, "structure": {"cell": {"a": 6.33, "b": 6.382, "c": 5.951}, "sites": [["Mn", "2a", 0, 0, 0], ["Cr", "4l", 0, 0.5, 0.2427], ["Mo", "2d", 0, 0, 0.5], ["O", "4g", 0.303, 0, 0], ["O", "4h", 0.3038, 0, 0.5], ["O", "8n", 0, 0.1947, 0.2452]], "relaxed_in": "r²SCAN+U (U = 1.7 eV on Mn, 1 eV on Cr and 2.7 eV on Mo)", "starting_structure": "a calculated one from the Alexandria database"}, "ground_state": {"method": "r²SCAN+U", "program": "dft", "energy_above_hull_meV_per_atom": 38, "magnetic_order": "ferromagnetic"}, "notes_on_the_results": {"notes": ["With 2% less and more volume (steps of 0.02 in ln V), and the shape and atoms relaxed, in the same magnetic order, the pressure changes by +4.83 and −4.31 GPa, which is a bulk modulus of 229 GPa. Each 1% of volume changes a by 0.37%, b by 0.43% and c by 0.20%.", "The integral of the spin density's size, which is 0.87 μB per atom, changes by −1.29% when squeezed and by +1.31% when stretched, so d ln m/d ln V is 0.65. The net moment doesn't change.", "The remaining notes are on the crystal's structure and ground state.", "The crystal comes out as a metal with its U, which suits insulators: a U favours moments, and an order of charges or orbitals that would open a gap can be missed."]}, "run_times": {"this_property": ["r²SCAN+U relaxation in a fixed cell, 6 runs (12 atoms, 720 k-points, spin-polarised): from 26 s (2 steps) to 42 s (5 steps) on 16 vCPUs (AMD EPYC), summing to 3.5 min."]}}